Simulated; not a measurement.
{"formula": "BaCu4TiO(PO4)4", "space_group": "P42_12", "property": "relaxed structure and formation energy", "method": {"name": "r²SCAN", "program": "dft", "known_error": "On oxides and halides in our tests, it missed measured formation enthalpies by 0.07 eV per atom and volumes by 1% on average. Its competing phases and elements may have used any of our builds. Put on one zero, their energies agreed within 0.13 meV per atom in nine of ten, but about one magnetic run in fifty ended in another state."}, "notes": ["A learned potential took the relaxation's first steps, and DFT finished it. No distortion of lower symmetry was looked for, except any that an order of spins or orbitals brings, so the crystal may be unstable against one.", "The hull is built from a list of measured and predicted phases of these elements, in the same method. Most of those were relaxed by a learned potential and then loosely by DFT, which in a few left the potential's cell as it was.", "In our tests the cohesive energies of 22 transition metals missed by 0.4 eV per atom on average, and a compound carries its elements' errors in proportion.", "A label such as O1 counts that element's sites, in the structure's order.", "Our list of phases has no other structure of this formula, so none was compared.", "r²SCAN can choose the wrong magnetic order, or give one to a crystal that really has none."], "caution": "Some of these results are doubtful; see the notes after them.", "structure": {"cell": {"a": 9.604, "c": 7.147}, "sites": [["Ba", "2a", 0, 0, 0], ["Cu", "8g", 0.0133, 0.2684, 0.4033], ["Ti", "2c", 0, 0.5, 0.9801], ["P", "8g", 0.1912, 0.7201, 0.7389], ["O", "2c", 0, 0.5, 0.2175], ["O", "8g", 0.1091, 0.6645, 0.9065], ["O", "8g", 0.123, 0.8379, 0.2698], ["O", "8g", 0.1346, 0.6512, 0.5545], ["O", "8g", 0.1543, 0.182, 0.2463]], "relaxed_in": "r²SCAN", "before_relaxation": {"source": "a measured one from the Crystallography Open Database", "space_group": "P42_12", "cell": {"a": 9.603, "c": 7.121}, "sites": [["Ba", "2a", 0, 0, 0], ["Cu", "8g", 0.0119, 0.268, 0.4042], ["Ti", "2c", 0, 0.5, 0.9796], ["P", "8g", 0.1921, 0.7185, 0.7398], ["O", "2c", 0, 0.5, 0.2171], ["O", "8g", 0.1116, 0.6626, 0.9096], ["O", "8g", 0.1247, 0.8379, 0.2683], ["O", "8g", 0.1351, 0.6507, 0.5566], ["O", "8g", 0.1527, 0.1827, 0.2469]]}}, "values": {"formation_energy_eV_per_atom": -2.199, "energy_above_hull_meV_per_atom": 0, "cohesive_energy_eV_per_atom": 5.31, "band_gap_eV": 1.84, "gap_is_direct": false, "least_direct_gap_eV": 1.86, "density_g_per_cm3": 4.21, "volume_Å3_per_atom": 12.21, "magnetic_order": "antiferromagnetic", "kind_of_order_is_decided_in_this_method": true, "net_moment_μB_per_formula_unit": 0.0, "dimensions_of_bonding": 3, "is_polar": false, "nearest_neighbours_Å": {"P–O": 1.53, "Ti–O": 1.7, "Cu–O": 1.91, "Ba–O": 2.75}, "neighbours": {"Ba": "8 O (4 at 2.75 and 4 at 2.89 Å) [distorted BaO₈ cube; 4 more O at 3.45 Å]", "Cu": "5 O (4 at 1.91 to 1.95 and 1 at 2.59 Å) [CuO₄ square]", "Ti": "5 O (1 at 1.70 and 4 at 1.97 Å) [TiO₅ square pyramid]", "P": "4 O (3 at 1.53 and 1 at 1.57 Å)", "O1": "1 Ti at 1.70 Å and 4 Cu at 2.59 Å", "O2": "1 P at 1.53 Å and 1 Ti at 1.97 Å (P–O–Ti 140°)", "O3 and O5": "1 P at 1.53 Å, 1 Cu at 1.91 to 1.94 Å (P–O–Cu 122 to 127°) and 1 Ba at 2.75 to 2.89 Å", "O4": "1 P at 1.57 Å and 2 Cu at 1.94 and 1.95 Å"}, "shortest_distances_of_other_pairs_Å": {"Cu–Cu": 3.15, "Cu–Ti": 3.76, "Ba–Cu": 3.87}, "lowest_mixture_of_other_formulas": [{"formula": "Cu3(PO4)2", "space_group": "P-1", "share_of_atoms": 0.481, "formation_energy_eV_per_atom": -1.667, "structure_is_from": "the Materials Project"}, {"formula": "BaTi(PO4)2", "space_group": "C2/m", "share_of_atoms": 0.444, "formation_energy_eV_per_atom": -2.97, "structure_is_from": "the Materials Project"}, {"formula": "CuO", "space_group": "C2/c", "share_of_atoms": 0.074, "formation_energy_eV_per_atom": -0.771, "structure_is_from": "the Materials Project"}], "energy_above_that_mixture_meV_per_atom": -19}, "measured": ["Measured at 294 K: a = 9.603 Å and c = 7.121 Å (Kimura et al., Inorganic Chemistry, 2016; COD 4344751). The relaxed volume is 0.4% larger. In the measured cell, the relaxed fractional coordinates put every atom within 0.04 Å of its measured place.", "The measured magnetic order is antiferromagnetic, with k = (0, 0, 1/2), at 1.5 K, by neutron diffraction, on a powder (Kimura et al., Nature Communications, 2016).", "The measured ordered moment of its Cu atoms is 0.8 μB, on each Cu site, at 1.5 K, by neutron diffraction, on a powder (Kimura et al., Nature Communications, 2016).", "The measured Néel temperature is 9.5 K, from the magnetic susceptibility, on a single crystal (Kimura et al., Nature Communications, 2016).", "A real order can be non-collinear, or repeat over a longer distance than any of the few arrangements that are calculated.", "An ordered moment that is measured by neutrons includes the orbital part, and in an antiferromagnet is lowered by zero-point fluctuations of the spins, while a calculated one is the spin within a sphere.", "Measured: volume 12.16 Å³/atom (294 K, diffraction)."], "notes_on_the_results": {"notes": ["Through its 8 O, Ba shares edges with 4 Cu, and corners with 8 P. Through its 5 O, Cu shares edges with 1 Ba and 2 Cu, and corners with 1 Cu (Cu–O–Cu 118°), 1 Ti and 4 P. Through its 5 O, Ti shares corners with 4 Cu and 4 P. Through its 4 O, P shares corners with 2 Ba, 4 Cu and 1 Ti.", "The formation energy is relative to bcc Ba, fcc Cu, ω-Ti (lower in r²SCAN than its usual form), black P (measured enthalpies usually start from red P or else from white P, which lies higher) and O₂ molecules.", "The relaxed crystal is itself among the listed phases, one from the Materials Project, and the Materials Project or the COD lists a sample in its space group.", "The band gap is indirect, from X to R. The least direct gap lies at R.", "Without a U, the gap in r²SCAN of a compound with moments on an open d shell can be several times too narrow."]}, "run_times": {"relaxation_and_ground_state": ["The learned potential PET-MAD, first guess at the structure, which DFT may not use (54 atoms): 21 s on 4 vCPUs (AMD EPYC).", "r²SCAN single point, 39 runs (spin-polarised): from 20 s (54 atoms, 16 k-points, light settings) to 2.1 min (54 atoms, 64 k-points) on 16 vCPUs (AMD EPYC), summing to 25 min.", "r²SCAN single point (54 atoms, 16 k-points, light settings): 28 s on 4 vCPUs (AMD EPYC).", "r²SCAN relaxation, 3 runs (54 atoms, 16 k-points, spin-polarised): from 40 s (6 steps) to 68 s (7 steps) on 16 vCPUs (AMD EPYC), summing to 2.8 min.", "r²SCAN single point with band energies, 2 runs (54 atoms, 72 k-points, spin-polarised): 2.2 min (bands at 42 k-points) and 2.7 min (bands at 48 k-points) on 16 vCPUs (AMD EPYC).", "Together these used 8.6 vCPU-hours."]}}